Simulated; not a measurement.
{"formula": "K3BAs2", "space_group": "C2/c", "property": "self-trapping of a carrier as a small polaron", "of": {"carrier": "electron"}, "method": {"name": "r²SCAN+rVV10 supercell at one k-point, searched from several distortions in PBEsol, with the carrier's self-interaction avoided by taking its energy from an orbital of the distorted, neutral cell and its forces from a run with a twentieth of it, and corrected for the cell's size", "program": "VASP 6.6.1, with our DFT code for the permittivities, and pydefect 0.10.1 for the correction", "known_error": "In 34 cases in oxides and halides, of which only three were free holes, it agreed with measurement on whether a carrier traps itself."}, "notes": ["A starting distortion around a single atom was calculated for K and B, and for no other element.", "The remaining notes are on the crystal's structure and ground state.", "The gap in r²SCAN+rVV10 is typically 20 to 30% too narrow, by our tests."], "caution": "Some of these results are doubtful; see the notes after them.", "structure": {"cell": {"a": 9.483, "b": 8.987, "c": 9.194, "beta": 111.88}, "sites": [["K", "4e", 0, 0.1475, 0.25], ["K", "8f", 0.2025, 0.4467, 0.982], ["B", "4e", 0, 0.7838, 0.25], ["As", "8f", 0.1324, 0.2214, 0.6424]], "relaxed_in": "r²SCAN+rVV10", "starting_structure": "a calculated one from the Materials Project"}, "values": {"trapping_energy_eV": 0.0}, "ground_state": {"method": "r²SCAN+rVV10", "program": "our DFT code", "energy_above_hull_meV_per_atom": 0, "magnetic_order": "none"}, "notes_on_the_results": {"notes": ["The supercell has 48 atoms, and its images lie 10.5 Å apart. In that cell, at one mean-value k-point, away from Γ, VASP relaxed four starting distortions with PBEsol, and then with r²SCAN+rVV10 the lowest that stayed localised and the likeliest that didn't. In r²SCAN+rVV10, at that k-point, the undistorted cell's lowest empty orbital is 56% on K, 29% on B and 15% on As, counting only what lies within spheres about the atoms, which would miss much of it if it is s-like.", "No self-trapped electron was found. Held on and around one B (one with 2 As neighbours), it costs 0.09 eV more than a free electron at the conduction-band bottom, and is on the verge of spreading out. So the trapping energy is given as 0, though that cost is within this method's error. A large polaron, wider than the cell, isn't ruled out."]}, "run_times": {"this_property": ["Our DFT code, r²SCAN single point, 2 runs (12 atoms): 8 s (32 k-points) and 21 s (128 k-points) on 4 vCPUs (AMD EPYC).", "Our DFT code, r²SCAN single point with band energies (12 atoms, 32 k-points, bands at 72 k-points): 10 s on 16 vCPUs (AMD EPYC).", "Our DFT code, r²SCAN single point with band energies, 2 runs (12 atoms, 32 k-points): 11 s (bands at 15 k-points) and 15 s (bands at 21 k-points) on 4 vCPUs (AMD EPYC).", "Our DFT code, r²SCAN DFPT Γ-point phonons, permittivity and Born charges with their ground state (12 atoms, 45 k-points, further k-points of its own for the field's response): 36 s on 16 vCPUs (AMD EPYC).", "pydefect, finite-size charge corrections, 3 runs: 3 to 6 s each on 4 vCPUs, summing to 13 s."]}}